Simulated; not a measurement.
{"formula": "In2NbCl4F2", "space_group": "C2/m", "property": "Bader charges", "method": {"name": "r²SCAN+rVV10, with Bader's analysis of the density", "program": "our DFT code", "known_error": "In our tests on over 100 crystals, our DFT code's and VASP's mean charges of an element differed by 0.01 e in the median, and by about 0.3 e at most, in perchlorates, where our DFT code's match a calculation with all the electrons."}, "notes": ["A Bader charge is not an oxidation state: in a salt it's usually smaller, and in an alloy it also counts how the atoms share the space.", "Our own script averages the atoms' charges, and gives any maximum of the density on a bond between two like atoms of a non-metal or metalloid to those atoms.", "The remaining notes are on the crystal's structure and ground state.", "Without a U, the gap in r²SCAN+rVV10 of a compound with moments on an open d shell can be several times too narrow.", "r²SCAN+rVV10 can choose the wrong magnetic order, or give one to a crystal that really has none."], "structure": {"cell": {"a": 10.925, "b": 7.137, "c": 5.439, "beta": 98.75}, "sites": [["In", "4i", 0.3296, 0, 0.7045], ["Nb", "2a", 0, 0, 0], ["Cl", "8j", 0.106, 0.2457, 0.7967], ["F", "4i", 0.1336, 0, 0.2694]], "relaxed_in": "r²SCAN+rVV10", "starting_structure": "a calculated one from the Alexandria database"}, "values": {"mean_charges_e": {"In": 0.85, "Nb": 2.4, "Cl": -0.68, "F": -0.7}, "mean_basin_volumes_Å3": {"In": 28.2, "Nb": 11.4, "Cl": 27.7, "F": 15.4}}, "ground_state": {"method": "r²SCAN+rVV10", "program": "our DFT code", "energy_above_hull_meV_per_atom": 22, "magnetic_order": "antiferromagnetic"}, "run_times": {"this_property": ["Our DFT code, r²SCAN+rVV10 single point with Bader charges (18 atoms, 96 k-points, spin-polarised): 97 s on 16 vCPUs (Intel Xeon)."]}}